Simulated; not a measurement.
{"formula": "NH4CH2O2N", "space_group": "Ibam", "property": "orbital make-up of the electronic states", "method": {"name": "r²SCAN+rVV10, with Löwdin's projections of the states", "program": "our DFT code", "known_error": "In our tests on 61 crystals, our DFT code and VASP agreed within 0.05 eV on a centre and 1 point on a share nine times in ten, but another choice of orbitals often changes a share by 10 to 60% of itself, and typically moves a centre by 0.1 eV, or by 0.3 for an early metal's d and 0.7 for a metal's p."}, "notes": ["Our DFT code projects the states on free atoms' orbitals, made orthogonal by Löwdin's method, and our own script averages over energy, so counts and shares are approximate.", "A shell's centre is the mean energy of the middle 80% of its filled states, over all its element's atoms, and its marks are the means around their 10% and 90% points. Its count includes its share of the bonds, so a formally empty shell has one too.", "What a shell has below the lowest energy that is counted, as in the 2s bands of N, O and F, is left out, so its count can be short.", "Energies are from the valence-band top, and states are counted down to −12 eV. A shell may have gaps between its marks, so its centre is a mean and needn't be a level. Weight in a distant band can pull a mark far out, and the centre too.", "The shares of the highest filled and the lowest empty state are means over any states that are degenerate with them. Those within 0.3 eV can differ, since a flatter band nearby can outweigh that state.", "The remaining notes are on the crystal's structure and ground state.", "In a crystal of molecules, the gap in r²SCAN+rVV10 was typically 35 to 45% narrower than by G₀W₀ in our tests."], "caution": "Some of these results are doubtful; see the notes after them.", "values": {"filled_shells": {"C 2p": {"electrons_per_atom": 1.5, "centre_eV": -5.34, "lower_mark_eV": -8.0, "upper_mark_eV": -4.3}, "H 1s": {"electrons_per_atom": 0.5, "centre_eV": -7.22, "lower_mark_eV": -8.7, "upper_mark_eV": -5.3}, "O 2p": {"electrons_per_atom": 4.8, "centre_eV": -2.3, "lower_mark_eV": -6.7, "upper_mark_eV": -0.2}, "N 2p": {"electrons_per_atom": 4.2, "centre_eV": -5.78, "lower_mark_eV": -8.4, "upper_mark_eV": -0.4}}, "shares_within_0.3_eV_of_the_valence_band_top_percent": {"O 2p": 81, "N 2p": 17, "H 1s": 1, "the rest": 1}, "shares_within_0.3_eV_of_the_conduction_band_bottom_percent": {"H 1s": 43, "C 2p": 3, "N 2p": 2, "O 2p": 2, "the rest": 51}, "shares_of_the_highest_filled_state_percent": {"O 2p": 94, "N 2p": 4, "the rest": 1}, "shares_of_the_lowest_empty_state_percent": {"H 1s": 45, "N 2p": 1, "the rest": 53}}, "structure": {"cell": {"a": 9.282, "b": 9.738, "c": 7.429}, "sites": [["C", "8j", 0.0289, 0.2225, 0], ["H", "8j", 0.1034, 0.9473, 0], ["H", "8j", 0.1914, 0.7863, 0], ["H", "16k", 0.1222, 0.4439, 0.1611], ["H", "16k", 0.2499, 0.0661, 0.177], ["O", "8j", 0.0272, 0.3531, 0], ["O", "8j", 0.1447, 0.151, 0], ["N", "8f", 0.314, 0, 0.25], ["N", "8j", 0.0995, 0.8433, 0]], "relaxed_in": "r²SCAN+rVV10", "starting_structure": "a calculated one from the Materials Project"}, "ground_state": {"method": "r²SCAN+rVV10", "program": "our DFT code", "energy_above_hull_meV_per_atom": 0, "magnetic_order": "none"}, "notes_on_the_results": {"notes": ["The rest of the states lies in shells that aren't named, such as most elements' outer s, or in no orbital, as between the atoms. At the conduction-band bottom it is so large that the named shells are a poor description."]}, "run_times": {"this_property": ["Our DFT code, r²SCAN+rVV10 single point with density of states (44 atoms, 5×5×5 k-mesh, 10×10×10 k-mesh for the density of states): 51 s on 16 vCPUs (AMD EPYC)."]}}